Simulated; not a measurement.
{"formula": "TlAgFeCl5", "space_group": "C2/c", "property": "effective masses", "method": {"name": "r²SCAN+U+rVV10 without spin–orbit coupling or phonons, as the bare bands' conductivity masses, averaged over each edge's carriers at 300 K", "program": "The DFT code and BoltzTraP2 26.3.1"}, "notes": ["A carrier's mass is the harmonic mean over directions.", "The distance to the next band is the least at one k-point, among the states within 0.1 eV of the edge.", "The masses are averaged over magnetic domains.", "Spin–orbit coupling on its heavy atoms can change the masses markedly.", "The moments are held in their order, which a real crystal may have lost at 300 K. Another order, even of nearly the same energy, can halve or double a heavy mass.", "Values are capped at 50 mₑ. A heavier mass is only rough, and the interpolation's noise can make it far too light.", "These masses can depend strongly on the U, and with the same U two codes differed by a quarter in one of our tests. Real carriers in such a crystal may hop as small polarons, which are left out.", "The remaining notes are on the crystal's structure and ground state.", "In our tests on five chlorides and bromides, the gap in r²SCAN with a U was up to 1.5 eV too narrow.", "r²SCAN+U+rVV10 can choose the wrong magnetic order, or give one to a crystal that really has none."], "caution": "Some of these results are doubtful; see the notes after them.", "structure": {"cell": {"a": 8.967, "b": 12.183, "c": 8.688, "beta": 111.7}, "sites": [["Tl", "4e", 0, 0.3358, 0.25], ["Ag", "4a", 0, 0, 0], ["Fe", "4e", 0, 0.673, 0.25], ["Cl", "4e", 0, 0.0892, 0.25], ["Cl", "8f", 0.1268, 0.2209, 0.6308], ["Cl", "8f", 0.1678, 0.4293, 0.9499]], "relaxed_in": "r²SCAN+U+rVV10 (U = 2.5 eV on Fe)", "starting_structure": "a calculated one from the Alexandria database"}, "values": {"electron_mass_mₑ": 43, "electron_masses_by_direction_mₑ": {"at 12° from the normal to the ab plane": 32, "along b": 33, "at 12° from a": "over 50"}, "electron_density_of_states_mass_mₑ": 17, "effective_density_of_conduction_states_at_300_K_per_cm3": 1.8e+21, "distance_to_the_next_conduction_band_of_its_spin_eV": 0.0, "hole_mass_mₑ": 3.0, "hole_masses_by_direction_mₑ": {"along c": 1.1, "along b": 11, "normal to the bc plane": 22}, "hole_density_of_states_mass_mₑ": 5.2, "effective_density_of_valence_states_at_300_K_per_cm3": 3e+20, "distance_to_the_next_valence_band_of_its_spin_eV": 0.02}, "ground_state": {"method": "r²SCAN+U+rVV10", "program": "dft", "energy_above_hull_meV_per_atom": 33, "magnetic_order": "antiferromagnetic"}, "notes_on_the_results": {"notes": ["Electrons: 31.8 mₑ at 12° from the normal to the ab plane, 33.1 along b and 130 at 12° from a, with a harmonic mean of 43.1. Their density-of-states mass, with all bands and valleys, is 17.2 mₑ. At the edge's own wavevector, the next band of its spin lies 0.04 eV higher. Among the states within 0.1 eV of the edge, that vertical distance falls to zero.", "The gap of these bands, 1.04 eV, is well under HSE06's, 1.93, but HSE06 can overstate the gaps of such compounds, so either may be the nearer.", "The magnetic cell is twice as large as the crystal's primitive cell. That folds the bands, so the next band can be the same one, brought from another wavevector."], "on_the_method": {"known_error": "We have no test on magnets or on bands as narrow as its electrons', whose masses depend strongly on the functional and the U, and whose real carriers often hop as small polarons."}}, "run_times": {"this_property": ["r²SCAN+U+rVV10 single point with band energies, 11 runs (32 atoms, 64 k-points, spin-polarised): from 1.7 min (bands at 1 k-point) to 8.5 min (bands at 160 k-points) on 16 vCPUs (Intel Xeon), summing to 58 min.", "BoltzTraP2, band interpolation and Boltzmann transport (32 atoms, 28 bands, 746 irreducible k-points): 32 s on 4 vCPUs (AMD EPYC).", "Together these used 16 vCPU-hours."]}}